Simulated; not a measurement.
{"formula": "InTaO4", "space_group": "Cmmm", "property": "band gap", "method": {"name": "HSE06, without phonons or spin–orbit coupling, but for the values that name the coupling", "program": "dft"}, "notes": ["The change that spin–orbit coupling makes to the gap is from HSE06 made self-consistent with it."], "caution": "The crystal's structure or ground state is in some doubt; see the notes after the results.", "values": {"band_gap_eV": 4.14, "gap_type": "direct", "valence_top_at": "Γ", "conduction_bottom_at": "Γ", "least_direct_gap_eV": 4.14, "band_gap_with_spin_orbit_eV": 4.15, "least_direct_gap_with_spin_orbit_eV": 4.15}, "structure": {"cell": {"a": 6.754, "b": 6.981, "c": 3.144}, "sites": [["In", "2a", 0, 0, 0], ["Ta", "2c", 0.5, 0, 0.5], ["O", "4h", 0.2104, 0, 0.5], ["O", "4i", 0, 0.3185, 0]], "relaxed_in": "r²SCAN", "starting_structure": "a calculated one from the Alexandria database"}, "ground_state": {"method": "r²SCAN", "program": "dft", "energy_above_hull_meV_per_atom": 52, "band_gap_eV": 3.05, "band_gap_with_spin_orbit_eV": 3.05, "magnetic_order": "none"}, "notes_on_the_results": {"notes": ["The remaining notes are on the crystal's structure and ground state.", "The crystal lies 52 meV per atom above another structure of this formula, a measured one (COD 4329321) in space group P2/c."], "on_the_method": {"known_error": "In our tests on 35 oxides of early transition metals to which it gave over 4 eV, HSE06's gap was always wider than the measured one, mostly an edge of absorption, by 1.0 eV on average."}}, "run_times": {"this_property": ["HSE06 single point, 2 runs (6 atoms): 5 s (54 k-points) and 7 s (64 k-points) on 16 vCPUs (AMD EPYC).", "HSE06+SOC single point (6 atoms, 54 k-points): 20 s on 16 vCPUs (AMD EPYC).", "Together these used 8.5 vCPU-minutes."]}}